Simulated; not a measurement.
{"formula": "SrAl4S7", "space_group": "Pmn2_1", "property": "band gap", "method": {"name": "HSE06, without phonons or spin–orbit coupling, but for the values that name the coupling", "program": "dft"}, "notes": ["Coordinates of k are in the reciprocal axes of the conventional cell."], "values": {"band_gap_eV": 4.41, "gap_type": "indirect, but nearly direct", "valence_top_at": "zone-boundary point k = (0.5, 0, 0.5)", "conduction_bottom_at": "Γ", "least_direct_gap_eV": 4.44, "least_direct_gap_at": "Γ", "band_gap_with_spin_orbit_eV": 4.41}, "structure": {"cell": {"a": 14.989, "b": 6.253, "c": 5.93}, "sites": [["Sr", "2a", 0, 0.1087, 0], ["Al", "4b", 0.1196, 0.662, 0.3215], ["Al", "4b", 0.248, 0.1774, 0.3348], ["S", "2a", 0, 0.8427, 0.4415], ["S", "4b", 0.1164, 0.3177, 0.4188], ["S", "4b", 0.1196, 0.7047, 0.9458], ["S", "4b", 0.248, 0.826, 0.4465]], "relaxed_in": "r²SCAN", "starting_structure": "a calculated one from the Alexandria database"}, "ground_state": {"method": "r²SCAN", "program": "dft", "energy_above_hull_meV_per_atom": 42, "band_gap_eV": 3.83, "magnetic_order": "none"}, "notes_on_the_results": {"notes": ["Spin–orbit coupling doesn't change the gap in r²SCAN on this structure, and so is taken not to change HSE06's."], "on_the_method": {"known_error": "In our tests on crystals other than halides to which it gave 4 to 6 eV, HSE06 missed 14 measured band gaps by 0.4 eV on average, nearly always too narrow, and 28 edges of absorption by as much, either way."}}, "run_times": {"this_property": ["HSE06 single point with band energies (24 atoms, 12 k-points, bands at 8 k-points): 40 s on 16 vCPUs (AMD EPYC).", "r²SCAN+SOC single point with band energies (24 atoms, 18 k-points, with a search for the band edges over many further k-points): 2.8 min on 16 vCPUs (AMD EPYC).", "Together these used 56 vCPU-minutes.", "Of these, the runs added for a study of the band edges with spin–orbit coupling (methods run: r²SCAN+SOC) used 45 vCPU-minutes.", "A calculation may also rest on runs that weren't added for it."]}}